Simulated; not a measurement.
{"formula": "Eu2Ru2O7", "space_group": "Fd-3m", "property": "magnetic ground state among collinear orders", "method": {"name": "r²SCAN", "program": "dft", "known_error": "On compounds whose moments are Eu's in our tests, it told rightly whether a magnet has a net moment or is an antiferromagnet in 40 of 65, gave a net moment to 25 of the 51 antiferromagnets, and gave moments to all 6 that have no magnetic order. Its competing phases and elements may have used any of our builds. Put on one zero, their energies agreed within 0.13 meV per atom in nine of ten, but about one magnetic run in fifty ended in another state."}, "notes": ["The moments are spins alone, and a site's is that within a sphere whose radius is about 0.4 of its atom's shortest bond. That holds only a third to three quarters of a 4d or 5d ion's spin.", "A label such as O1 counts that element's sites, in the structure's order.", "The polarisation is averaged over about 0.1 eV.", "r²SCAN can make the volume of a compound of divalent Eu 5% too small. It also binds trivalent Eu too weakly, by about 0.6 eV for each Eu atom beyond its usual error, in our test against measurement.", "r²SCAN can give a metal moments that are too large, or that the real one lacks, and can choose the wrong order."], "caution": "Some of these results are doubtful; see the notes after them.", "values": {"magnetic_order": "ferrimagnetic", "kind_of_order_is_decided_in_this_method": false, "net_moment_μB_per_formula_unit": 12.21, "magnetisation_T": 1.04, "site_moments_μB": {"Eu": 6.07, "Ru": [1.21, -1.3], "O1": -0.1, "O2": [0.09, -0.04, -0.15]}, "spin_polarisation_at_fermi_level_percent": 64, "list_of_orders": [{"order": "the ground state's order (spins opposed in 2/3 of the Ru–Ru pairs at 3.65 Å, none of the Eu–Eu pairs at 3.65 Å and half of the Eu–Ru pairs at 3.65 Å)", "energy_meV_per_magnetic_atom": -42}, {"order": "spins opposed in half of the Ru–Ru pairs at 3.65 Å, none of the Eu–Eu pairs at 3.65 Å and 3/4 of the Eu–Ru pairs at 3.65 Å", "energy_meV_per_magnetic_atom": -37}, {"order": "spins opposed in 2/3 of the Ru–Ru pairs at 3.65 Å, half of the Eu–Eu pairs at 3.65 Å and 7/12 of the Eu–Ru pairs at 3.65 Å", "energy_meV_per_magnetic_atom": -36}, {"order": "Eu opposed to Ru (spins opposed in none of the Ru–Ru pairs at 3.65 Å, none of the Eu–Eu pairs at 3.65 Å and all of the Eu–Ru pairs at 3.65 Å)", "energy_meV_per_magnetic_atom": -9.6}, {"order": "parallel spins", "energy_meV_per_magnetic_atom": 0}]}, "structure": {"origin_choice": 2, "cell": {"a": 10.291}, "sites": [["Eu", "16c", 0, 0, 0], ["Ru", "16d", 0.5, 0.5, 0.5], ["O", "8a", 0.125, 0.125, 0.125], ["O", "48f", 0.4211, 0.125, 0.125]], "relaxed_in": "r²SCAN", "starting_structure": "a calculated one from the Materials Project"}, "ground_state": {"method": "r²SCAN", "program": "dft", "energy_above_hull_meV_per_atom": 0}, "notes_on_the_results": {"notes": ["By their coarse meshes of k-points, the list's energies can be several meV off.", "Its Eu has a moment of about 6 μB, which marks it as trivalent, or nearly so. The real trivalent ion has no moment in its ground state, since its orbital moment, which is left out here, cancels its spin. r²SCAN also puts its one empty majority-spin 4f level at or just above the Fermi level, which closes any real gap or makes it far too narrow.", "The magnetic order is undecided, since the states that were compared may fill their orbitals differently. The values are for the one that ends lowest. Ru spins are opposed in 2/3 of the Ru–Ru pairs at 3.64 Å.", "This is the lowest state found from 31 collinear starts. The list's distances and energies, per Eu or Ru atom, are from rougher runs with fewer k-points, on the structure relaxed from parallel spins. With the two compared states relaxed and with the full k-points, this state lies 45 meV per Eu or Ru atom below parallel spins. The list leaves out further states, from −36 up.", "This order drops a symmetry axis through the Ru ions, whose partly filled d level can then take a filling of its orbitals that parallel spins may have missed. So its difference from parallel spins may not be a coupling of the spins, and the order is in doubt.", "In its magnetic order, a distortion strains the crystal by up to 0.2% and shifts atoms by up to 0.04 Å, which is averaged out in the structure that is given. Before that averaging, half of Eu has 8 O (2 at 2.23, 2 at 2.53 and 4 at 2.54 Å) and half has 8 O (2 at 2.23, 2 at 2.51 and 4 at 2.54 Å).", "r²SCAN puts europium's filled 4f states too high, which often closes a gap, and then makes its magnetic order and spin polarisation unreliable. In that functional the crystal's electrons nearly fill whole bands, so the real one may well be a semiconductor.", "The ground state leaves out spin–orbit coupling, which is strong on Ru, and can change or remove the moments, and with them the order and any gap."]}}